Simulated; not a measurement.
{"formula": "ScRhPtAl", "space_group": "F-43m", "property": "optical response and colour of a metal", "method": {"name": "r²SCAN", "program": "dft", "known_error": "In our tests on 21 metals, its reflectance near 633 nm missed the measured one by 4 percentage points in the median, but by 19 to 28 in copper, TiN and AuAl₂, and in an earlier test by 38 in VN."}, "notes": ["The spectrum is that of independent particles, without local fields or spin–orbit coupling. The free electrons' damping isn't calculated, but taken as 0.1 eV. The transitions between bands are smeared by 0.1 eV, and their lifetimes, which would smooth peaks and dips, are left out.", "A reflectance is a flat surface's at normal incidence, and the colour is that of its mirror reflection in daylight. They and ε are means over polarisations. The film is free-standing and has that mean ε, and the sunlight is AM1.5G. The sphere is far smaller than the wavelength, and a value for a range is a mean over photon energy. The dip is the lowest clear local minimum from 390 to 750 nm, and its place is only rough.", "The lowest plasmon is taken as the first energy at which ε₁ rises through zero with an ε₂ under 2, or under 5 if that zero is sharp. The strongest peak of energy loss can lie far higher. Over 8 eV ε₁ often grazes zero, so the plasmon can be many eV wide, and another zero could have counted. Its energy hasn't been tested against measurement."], "structure": {"cell": {"a": 6.266}, "sites": [["Sc", "4a", 0, 0, 0], ["Rh", "4c", 0.25, 0.25, 0.25], ["Pt", "4d", 0.75, 0.75, 0.75], ["Al", "4b", 0.5, 0.5, 0.5]], "relaxed_in": "r²SCAN", "starting_structure": "a calculated one from the Alexandria database"}, "values": {"unscreened_plasma_energy_of_free_electrons_eV": 5.87, "lowest_plasmon_eV": 15.6, "interband_onset_eV": null, "reflectance_percent": {"450 nm": 36, "550 nm": 35, "633 nm": 51, "650 nm": 54}, "permittivity_at_633_nm": {"ε1": -3.6, "ε2": 9.8}, "dip_in_reflectance": {"wavelength_nm": 520, "reflectance_percent": 32}, "interband_ε2": {"0.5 eV": 8.9, "0.75 eV": 7.4, "1 eV": 14, "1.25 eV": 24, "1.5 eV": 17, "2 eV": 8.9, "3 eV": 10, "5 eV": 14}, "plasmonic_quality_−ε1/ε2_at_633_nm": 0.37, "colour_CIELAB": {"L*": 68, "a*": 13, "b*": 3, "C*": 13}, "sunlight_absorbed_by_an_opaque_piece_percent": 44, "daylight_through_a_10_nm_film_percent": 46, "absorption_of_a_small_sphere_in_water_um2_per_um3": {"400 to 700 nm": 20, "700 to 1350 nm": 7.3}, "mean_interband_ε2_from_800_to_2500_nm": 15}, "ground_state": {"method": "r²SCAN", "program": "dft", "energy_above_hull_meV_per_atom": 96, "magnetic_order": "none"}, "notes_on_the_results": {"notes": ["The mean ε₁ first rises through zero at 2.19 eV, but with an ε₂ of 7.8 that is too damped to count as a plasmon. The lowest zero that is sharp, or has little loss, is the plasmon at 15.60 eV.", "Up to 8 eV, the mean ε₂ of the transitions between bands has local peaks of 24 at 1.2 eV and 14 at 5.0 eV. It is already over 1 at 0.3 eV, the lowest energy that is looked at, so no onset is given. A clear window, in which it stays under 1 just above the plasmon, is looked for only where the plasmon lies under 5 eV.", "Between 0.5 and 5 eV, a small sphere of it in water absorbs with its most prominent peak at 2.13 eV, where its cross-section for each volume is 26 μm² per μm³ and ε is −0.98 + 8.2i. By 5 eV that cross-section has risen further, to 34. The sphere's plasmon needs ε₁ near −3.5 and a small ε₂."]}, "run_times": {"this_property": ["r²SCAN single point with independent-particle optics (4 atoms, 1,024 k-points, 61 bands, k·p interpolation between the k-points): 31 s on 4 vCPUs (Intel Xeon)."]}}